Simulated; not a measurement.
{"formula": "C5H16N2O10Te2V2", "space_group": "P-1", "property": "Bader charges", "method": {"name": "r²SCAN+U+rVV10 (U = 1 eV on V), with Bader's analysis of the density", "program": "our DFT code", "known_error": "In our tests on over 100 crystals, our DFT code's and VASP's mean charges of an element differed by 0.01 e in the median, and by about 0.3 e at most, in perchlorates, where our DFT code's match a calculation with all the electrons."}, "notes": ["Sites are numbered by element in the order of the structure's list, and are given only where an element's atoms differ by 0.05 e or more.", "A Bader charge is not an oxidation state: in a salt it's usually smaller, and in an alloy it also counts how the atoms share the space.", "Our own script averages the atoms' charges, and gives any maximum of the density on a bond between two like atoms of a non-metal or metalloid to those atoms.", "The values leave out spin–orbit coupling.", "The remaining notes are on the crystal's structure and ground state.", "In our tests on oxides, the gap in r²SCAN with a U missed measured ones by 0.5 eV on average, and was about as often too wide as too narrow."], "structure": {"cell": {"a": 7.457, "b": 8.887, "c": 11.384, "alpha": 93.3, "beta": 94.06, "gamma": 97.67}, "sites": [["N", "2i", 0.1797, 0.4498, 0.2518], ["N", "2i", 0.2917, 0.9618, 0.7907], ["H", "2i", 0.0175, 0.5004, 0.1068], ["H", "2i", 0.0428, 0.2583, 0.9928], ["H", "2i", 0.0724, -0.0006, 0.8875], ["H", "2i", 0.0983, 0.501, 0.3077], ["H", "2i", 0.1428, 0.3333, 0.2499], ["H", "2i", 0.2125, 0.6353, 0.1482], ["H", "2i", 0.2075, 0.2018, 0.0925], ["H", "2i", 0.2423, 0.2502, 0.8316], ["H", "2i", 0.236, 0.004, 0.7158], ["H", "2i", 0.2648, 0.844, 0.7815], ["H", "2i", 0.2707, 0.9712, 0.9742], ["H", "2i", 0.267, 0.4977, 0.9656], ["H", "2i", 0.3127, 0.4755, 0.2874], ["H", "2i", 0.4092, 0.4436, 0.0804], ["H", "2i", 0.4267, 0.2206, 0.9286], ["H", "2i", 0.4317, 0.9906, 0.796], ["V", "2i", 0.2456, 0.0027, 0.3002], ["V", "2i", 0.2947, 0.5317, 0.6483], ["C", "2i", 0.1623, 0.5138, 0.1344], ["C", "2i", 0.1898, 0.2683, 0.0155], ["C", "2i", 0.2198, 0.027, 0.8982], ["C", "2i", 0.2671, 0.4349, 0.0457], ["C", "2i", 0.2784, 0.1976, 0.9133], ["O", "2i", 0.0715, 0.4142, 0.6273], ["O", "2i", 0.1003, 0.1265, 0.2861], ["O", "2i", 0.1491, 0.8347, 0.3631], ["O", "2i", 0.1824, 0.1007, 0.5785], ["O", "2i", 0.2655, 0.6435, 0.7617], ["O", "2i", 0.2863, 0.3393, 0.4733], ["O", "2i", 0.3247, 0.9585, 0.1737], ["O", "2i", 0.3429, 0.6519, 0.5315], ["O", "2i", 0.4427, 0.0856, 0.3956], ["O", "2i", 0.4623, 0.4312, 0.6871], ["Te", "2i", 0.0239, 0.2323, 0.5199], ["Te", "2i", 0.4597, 0.2226, 0.5368]], "relaxed_in": "r²SCAN+U+rVV10 (U = 1 eV on V)", "starting_structure": "a measured one from the Crystallography Open Database"}, "values": {"mean_charges_e": {"N": -1.16, "H": 0.21, "V": 2.27, "C": 0.13, "O": -1.11, "Te": 2.45}, "charges_of_unlike_sites_e": {"H1": 0.04, "H2": -0.01, "H3": 0.06, "H4": 0.51, "H5": 0.49, "H6": 0.07, "H7": 0.03, "H8": 0.01, "H9": 0.5, "H10": 0.51, "H11": 0.08, "H12": 0.03, "H13": 0.51, "H14": 0.03, "H15": 0.02, "H16": 0.5, "C1": 0.3, "C2": 0.01, "C3": 0.28, "C4": 0.02, "C5": 0.02, "O1": -1.18, "O2": -1.0, "O3": -1.18, "O4": -1.22, "O5": -0.93, "O6": -1.23, "O7": -0.98, "O8": -1.17, "O9": -1.19, "O10": -1.03}, "mean_basin_volumes_Å3": {"N": 12.7, "H": 5.2, "V": 7.5, "C": 8.3, "O": 16.4, "Te": 17.1}}, "ground_state": {"method": "r²SCAN+U+rVV10", "program": "our DFT code", "energy_above_hull_meV_per_atom": 171, "magnetic_order": "none"}, "notes_on_the_results": {"notes": ["The basins leave out 2% of the cell, where the density is under 0.001 electrons per bohr³."]}, "run_times": {"this_property": ["Our DFT code, r²SCAN+U+rVV10 single point with Bader charges (74 atoms, 60 k-points): 76 s on 16 vCPUs (AMD EPYC)."]}}